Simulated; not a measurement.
{"material": "amorphous Si₁O₀.₄₄N₁.₀₄ on GaP", "family": "amorphous insulators on silicon, germanium and other cubic channels", "design": {"channel": "GaP", "host": "Si", "guest": null, "share": 0.4, "nitrogen": 0.7}, "what": "one periodic stack of amorphous Si₁O₀.₄₄N₁.₀₄ and GaP(001), with two interfaces", "formula": "Ga48N70O29P40Si61", "method": "A stack is periodic, with two abrupt interfaces on GaP(001), and has no native oxide, interlayer, hydrogen or fixed charge. Both of the channel's faces end in Ga. The insulator has just enough extra anions to take the electrons of the faces' cut bonds. The insulator was melted and quenched between the faces by the learned potential PET-MAD, with every mass set to 25 u, under restraints that keep the channel whole, its back bonds free of anions, the anions apart and the film unpolarised. Then r²SCAN relaxed it for up to about eight steps at one k-point, with the channel's inner planes held, and lined up the two sides by the potentials at their atoms. The insulator's edges are medians over 5 cells of the glass alone, which PET-MAD quenched and r²SCAN relaxed. They are from PBE0 with 1/ε∞ of exact exchange, in one snapshot of PET-MAD's zero-point and 300 K vibrations. The channel's edges are HSE06's at r²SCAN's lattice, with the valence edge raised as spin–orbit coupling raises r²SCAN's. The code is our DFT code, but for the channel's lattice and spin–orbit shift and the glass's ε∞, which are VASP's.", "check_against_measurements": {"summary": "This method failed its check, against internal photoemission from one group on 12 channels and photoemission from seven groups on silicon. Between channels, a change in the insulator's conduction edge over the channel's valence edge was 0.68 eV off (root mean square), where 0.5 was allowed and predicting no change gives 0.70. A change of insulator was 0.69 eV off for electrons, against 0.64, and 0.87 for holes, against 0.92. Without silica, both were about twice as far off as predicting no change. Against internal photoemission, the conduction edges of insulators other than silica lay 0.5 eV too low on silicon, on average, and 0.5 eV too high on germanium. Barriers for holes were 0.7 eV too high on average, and Al₂O₃'s and HfO₂'s on silicon 0.9 to 2.3 eV too high. Nine of the alloy channels weren't compared, SiGe among them. The channel's gap, which the barrier for electrons subtracts, is unchecked, as are the density, the permittivity and the bonds.", "properties": {}}, "caveats": ["The potential feels no long-range field, and it sets where the ions near the interface end up, and so the interface's dipole. Melting eight pairs again in r²SCAN moved their mean barriers by up to 0.7 eV, and the standard errors leave that out.", "A stack has a gap if r²SCAN gives it over 0.3 eV at its one k-point. The others are averaged in, and the mean is unsound if they are the majority.", "By our own rule, a cell is partly crystallised if its cations' strongest Bragg peak is over half a perfect crystal's. Glassy ones have 0.15 to 0.4 of it, and some lie between.", "The hybrid's gaps of these glasses can miss those of real films by about 2 eV either way. Silica's is 9.9 eV against a measured 8.9 (Afanas'ev and Stesmans, 2000)."], "this_stack": {"electron_barrier_ev": 2.261, "hole_barrier_ev": 1.29, "r2scan_gap_at_one_k_point_ev": 0.109}, "mean_of_all_stacks": {"electron_barrier_ev": 2.337, "hole_barrier_ev": 1.214, "percent_with_a_gap": 70.0}, "partly_crystallised": false, "strongest_bragg_peak_of_the_cations": 0.169, "mean_atom_of_the_channel_faces": {"bonds_to_insulator_anions": 1.812, "bonds_to_insulator_cations": 0.125, "bonds_along_the_face": 0.0, "share_with_under_four_bonds": 0.188}, "largest_force_left_ev_angstrom": 0.073, "quench_ps": 13.8, "structure_from_learned_potential": {"lattice_angstrom": [[10.9, 0.0, 0.0], [0.0, 10.9, 0.0], [0.0, 0.0, 33.69]], "sites_fractional": [["Ga", 0.9781, 0.9647, 0.3947], ["Ga", 0.2694, 0.2542, 0.4105], ["Ga", 0.0476, 0.5584, 0.3977], ["Ga", 0.2685, 0.7545, 0.4083], ["Ga", 0.4956, 0.9807, 0.4067], ["Ga", 0.7142, 0.2212, 0.4067], ["Ga", 0.4818, 0.4815, 0.4171], ["Ga", 0.765, 0.7816, 0.4081], ["P", 0.1328, 0.3792, 0.3699], ["P", 0.368, 0.1152, 0.3664], ["P", 0.1409, 0.8751, 0.3629], ["P", 0.3787, 0.6158, 0.3675], ["P", 0.6205, 0.3777, 0.3665], ["P", 0.8731, 0.1283, 0.3679], ["P", 0.6303, 0.8772, 0.3628], ["P", 0.8687, 0.6259, 0.3668], ["Ga", 0.0017, 0.254, 0.3261], ["Ga", 0.2514, 0.0039, 0.322], ["Ga", 0.0, 0.7494, 0.3241], ["Ga", 0.2546, 0.4999, 0.3242], ["Ga", 0.497, 0.2497, 0.3262], ["Ga", 0.7504, 0.003, 0.323], ["Ga", 0.5016, 0.746, 0.3251], ["Ga", 0.7467, 0.4962, 0.325], ["P", 0.125, 0.125, 0.2831], ["P", 0.375, 0.375, 0.2831], ["P", 0.125, 0.625, 0.2831], ["P", 0.375, 0.875, 0.2831], ["P", 0.625, 0.125, 0.2831], ["P", 0.875, 0.375, 0.2831], ["P", 0.625, 0.625, 0.2831], ["P", 0.875, 0.875, 0.2831], ["Ga", 0.0, 0.0, 0.2427], ["Ga", 0.25, 0.25, 0.2427], ["Ga", 0.0, 0.5, 0.2427], ["Ga", 0.25, 0.75, 0.2427], ["Ga", 0.5, 0.0, 0.2427], ["Ga", 0.75, 0.25, 0.2427], ["Ga", 0.5, 0.5, 0.2427], ["Ga", 0.75, 0.75, 0.2427], ["P", 0.125, 0.375, 0.2022], ["P", 0.375, 0.125, 0.2022], ["P", 0.125, 0.875, 0.2022], ["P", 0.375, 0.625, 0.2022], ["P", 0.625, 0.375, 0.2022], ["P", 0.875, 0.125, 0.2022], ["P", 0.625, 0.875, 0.2022], ["P", 0.875, 0.625, 0.2022], ["Ga", 0.0, 0.25, 0.1618], ["Ga", 0.25, 0.0, 0.1618], ["Ga", 0.0, 0.75, 0.1618], ["Ga", 0.25, 0.5, 0.1618], ["Ga", 0.5, 0.25, 0.1618], ["Ga", 0.75, 0.0, 0.1618], ["Ga", 0.5, 0.75, 0.1618], ["Ga", 0.75, 0.5, 0.1618], ["P", 0.125, 0.125, 0.1213], ["P", 0.375, 0.375, 0.1213], ["P", 0.125, 0.625, 0.1213], ["P", 0.375, 0.875, 0.1213], ["P", 0.625, 0.125, 0.1213], ["P", 0.875, 0.375, 0.1213], ["P", 0.625, 0.625, 0.1213], ["P", 0.875, 0.875, 0.1213], ["Ga", 0.0066, 0.9983, 0.0801], ["Ga", 0.2518, 0.2481, 0.0799], ["Ga", 0.0063, 0.4929, 0.0819], ["Ga", 0.2479, 0.7561, 0.0818], ["Ga", 0.5033, 0.9977, 0.0814], ["Ga", 0.7399, 0.2612, 0.0807], ["Ga", 0.5088, 0.4986, 0.0796], ["Ga", 0.7613, 0.7407, 0.081], ["P", 0.1244, 0.3708, 0.04], ["P", 0.3911, 0.1317, 0.0409], ["P", 0.1424, 0.8893, 0.0359], ["P", 0.3838, 0.6366, 0.0463], ["P", 0.6371, 0.3871, 0.0324], ["P", 0.876, 0.1389, 0.0441], ["P", 0.622, 0.8579, 0.0418], ["P", 0.907, 0.6303, 0.0403], ["Ga", 0.976, 0.27, 0.9971], ["Ga", 0.2959, 0.0018, 0.9958], ["Ga", 0.076, 0.7205, 0.9991], ["Ga", 0.2679, 0.5056, 0.0084], ["Ga", 0.4799, 0.2734, 0.9957], ["Ga", 0.758, 0.9926, 0.0171], ["Ga", 0.473, 0.761, 0.9951], ["Ga", 0.7949, 0.5151, 0.9948], ["Si", 0.741, 0.9266, 0.7955], ["Si", 0.22, 0.3871, 0.7861], ["Si", 0.328, 0.6164, 0.8083], ["N", 0.0262, 0.7906, 0.5015], ["Si", 0.8729, 0.078, 0.9337], ["N", 0.6175, 0.4714, 0.523], ["N", 0.7594, 0.0737, 0.8134], ["O", 0.6166, 0.8995, 0.7703], ["N", 0.4651, 0.6363, 0.9543], ["Si", 0.5659, 0.5317, 0.859], ["N", 0.3829, 0.9689, 0.7552], ["O", 0.6459, 0.5083, 0.8198], ["Si", 0.689, 0.5526, 0.633], ["O", 0.1428, 0.8461, 0.6401], ["Si", 0.9655, 0.7286, 0.9084], ["N", 0.7493, 0.1665, 0.9241], ["N", 0.8872, 0.2181, 0.6404], ["N", 0.4175, 0.1845, 0.6288], ["Si", 0.012, 0.8973, 0.7778], ["Si", 0.3809, 0.6781, 0.7248], ["N", 0.1318, 0.3263, 0.9376], ["Si", 0.2852, 0.474, 0.6678], ["Si", 0.9998, 0.8454, 0.6258], ["O", 0.5367, 0.1366, 0.7942], ["O", 0.9118, 0.0144, 0.8926], ["Si", 0.2527, 0.952, 0.723], ["O", 0.9682, 0.5673, 0.7071], ["N", 0.4232, 0.6197, 0.5526], ["Si", 0.4573, 0.345, 0.6242], ["Si", 0.8996, 0.2264, 0.6971], ["N", 0.9053, 0.1621, 0.7447], ["N", 0.2751, 0.5119, 0.9096], ["Si", 0.275, 0.0594, 0.8538], ["O", 0.8449, 0.0967, 0.5726], ["N", 0.9721, 0.3554, 0.8779], ["O", 0.3134, 0.131, 0.8138], ["Si", 0.9695, 0.4557, 0.5327], ["Si", 0.851, 0.1873, 0.7917], ["Si", 0.8157, 0.0803, 0.6195], ["Si", 0.4247, 0.9043, 0.9175], ["N", 0.1199, 0.6752, 0.431], ["Si", 0.2371, 0.7431, 0.6569], ["Si", 0.6603, 0.3917, 0.6955], ["N", 0.5715, 0.314, 0.663], ["N", 0.9022, 0.4016, 0.9671], ["Si", 0.5989, 0.5975, 0.9312], ["N", 0.413, 0.5255, 0.8437], ["Si", 0.4343, 0.62, 0.6014], ["N", 0.6025, 0.665, 0.8837], ["N", 0.7495, 0.4362, 0.6049], ["Si", 0.8376, 0.5059, 0.7143], ["N", 0.7363, 0.2788, 0.5351], ["N", 0.9113, 0.8525, 0.4297], ["Si", 0.216, 0.7939, 0.8692], ["Si", 0.0202, 0.5862, 0.6612], ["O", 0.5033, 0.7655, 0.7154], ["Si", 0.0589, 0.1523, 0.7614], ["O", 0.3512, 0.7225, 0.6274], ["Si", 0.4081, 0.1172, 0.7728], ["N", 0.1924, 0.3607, 0.837], ["Si", 0.6591, 0.3837, 0.5635], ["Si", 0.486, 0.8444, 0.7567], ["N", 0.9851, 0.5852, 0.5574], ["O", 0.0408, 0.1812, 0.6888], ["O", 0.953, 0.714, 0.6468], ["O", 0.2401, 0.1047, 0.9557], ["Si", 0.3162, 0.6447, 0.9347], ["N", 0.3567, 0.3809, 0.9798], ["N", 0.4202, 0.9114, 0.9689], ["N", 0.7713, 0.9611, 0.9605], ["N", 0.1296, 0.1181, 0.8779], ["N", 0.413, 0.8363, 0.4334], ["N", 0.7419, 0.297, 0.803], ["O", 0.4585, 0.2028, 0.4955], ["Si", 0.9979, 0.4164, 0.9276], ["Si", 0.6457, 0.1823, 0.8221], ["N", 0.2683, 0.793, 0.7057], ["Si", 0.8781, 0.2109, 0.542], ["Si", 0.5117, 0.73, 0.4501], ["N", 0.4716, 0.5891, 0.4649], ["O", 0.3719, 0.3932, 0.784], ["Si", 0.0307, 0.121, 0.6418], ["N", 0.2596, 0.0814, 0.6925], ["Si", 0.3515, 0.3044, 0.4831], ["N", 0.6731, 0.3178, 0.4547], ["N", 0.5346, 0.1808, 0.9417], ["N", 0.1654, 0.269, 0.7543], ["N", 0.0012, 0.1987, 0.8096], ["O", 0.9713, 0.4603, 0.6404], ["N", 0.4039, 0.2299, 0.7357], ["Si", 0.6434, 0.0446, 0.9333], ["N", 0.5896, 0.9132, 0.9068], ["Si", 0.3107, 0.4285, 0.8672], ["N", 0.4062, 0.7094, 0.7764], ["N", 0.6136, 0.4445, 0.9067], ["N", 0.9683, 0.1763, 0.5029], ["N", 0.3524, 0.3004, 0.8963], ["N", 0.6728, 0.0697, 0.6369], ["Si", 0.0717, 0.2612, 0.8496], ["N", 0.5766, 0.6333, 0.6199], ["N", 0.383, 0.0401, 0.8898], ["N", 0.3768, 0.4756, 0.6264], ["O", 0.0669, 0.7609, 0.7749], ["Si", 0.6433, 0.2835, 0.91], ["N", 0.2558, 0.318, 0.674], ["O", 0.8595, 0.4554, 0.4973], ["N", 0.8176, 0.7818, 0.9017], ["O", 0.948, 0.7629, 0.9587], ["O", 0.0019, 0.9465, 0.8239], ["Si", 0.6957, 0.4328, 0.7814], ["N", 0.1554, 0.136, 0.6161], ["Si", 0.5428, 0.2271, 0.4556], ["N", 0.3278, 0.7813, 0.9045], ["N", 0.1125, 0.9977, 0.7537], ["N", 0.7143, 0.6518, 0.9638], ["Si", 0.0014, 0.7258, 0.5437], ["O", 0.9867, 0.8271, 0.5787], ["N", 0.5793, 0.2181, 0.8673], ["Si", 0.7936, 0.7848, 0.9515], ["Si", 0.5641, 0.1649, 0.6444], ["Si", 0.2696, 0.1662, 0.6459], ["Si", 0.2609, 0.2266, 0.7144], ["Si", 0.7258, 0.3851, 0.4961], ["Si", 0.4497, 0.1804, 0.8964], ["Si", 0.0173, 0.7682, 0.4547], ["O", 0.8628, 0.8919, 0.7693], ["Si", 0.284, 0.3769, 0.9365], ["Si", 0.8928, 0.3675, 0.6124], ["N", 0.2108, 0.6804, 0.8367], ["N", 0.592, 0.1073, 0.4289], ["Si", 0.9755, 0.5031, 0.8604], ["O", 0.2317, 0.9219, 0.8438], ["N", 0.3721, 0.5169, 0.7116], ["N", 0.5933, 0.4052, 0.7428], ["N", 0.4182, 0.3274, 0.4357], ["O", 0.6561, 0.7525, 0.4493], ["O", 0.7132, 0.8386, 0.8336], ["Si", 0.083, 0.263, 0.4914], ["O", 0.8, 0.5188, 0.761], ["N", 0.0734, 0.8282, 0.8902], ["O", 0.363, 0.4201, 0.5117], ["N", 0.2156, 0.2393, 0.4671], ["O", 0.0869, 0.4045, 0.5061], ["Si", 0.1279, 0.1665, 0.9333], ["N", 0.994, 0.1348, 0.9572], ["N", 0.205, 0.5428, 0.7803], ["N", 0.8111, 0.3492, 0.7057], ["N", 0.2073, 0.6395, 0.9736], ["Si", 0.4694, 0.5328, 0.5153], ["Si", 0.6789, 0.8014, 0.8779], ["Si", 0.032, 0.9706, 0.8691], ["N", 0.9499, 0.3343, 0.5675], ["Si", 0.4388, 0.3897, 0.7408], ["N", 0.9871, 0.57, 0.9062], ["N", 0.9365, 0.9879, 0.6389], ["N", 0.1757, 0.5931, 0.6626], ["Si", 0.0973, 0.6395, 0.8013], ["N", 0.7151, 0.54, 0.6829], ["N", 0.9713, 0.5756, 0.8198], ["O", 0.5346, 0.3341, 0.5839]]}, "structure_after_r2scan": {"lattice_angstrom": [[10.9, 0.0, 0.0], [0.0, 10.9, 0.0], [0.0, 0.0, 33.69]], "sites_fractional": [["Ga", 0.9759, 0.9662, 0.3943], ["Ga", 0.2606, 0.2519, 0.4081], ["Ga", 0.0433, 0.554, 0.3972], ["Ga", 0.266, 0.7527, 0.4067], ["Ga", 0.4928, 0.9791, 0.4054], ["Ga", 0.7087, 0.2224, 0.4061], ["Ga", 0.4804, 0.4769, 0.4172], ["Ga", 0.7603, 0.7786, 0.406], ["P", 0.1304, 0.3792, 0.3679], ["P", 0.3649, 0.114, 0.3653], ["P", 0.1391, 0.8761, 0.3624], ["P", 0.3778, 0.6142, 0.3667], ["P", 0.6176, 0.3775, 0.3654], ["P", 0.8699, 0.1289, 0.3675], ["P", 0.6279, 0.8768, 0.3615], ["P", 0.8654, 0.6232, 0.3661], ["Ga", 0.0001, 0.2529, 0.3257], ["Ga", 0.2501, 0.0026, 0.3214], ["Ga", 0.9988, 0.7486, 0.3246], ["Ga", 0.2543, 0.5003, 0.3238], ["Ga", 0.4951, 0.2482, 0.326], ["Ga", 0.75, 0.0027, 0.3229], ["Ga", 0.4995, 0.7442, 0.325], ["Ga", 0.7452, 0.4945, 0.3244], ["P", 0.125, 0.125, 0.2831], ["P", 0.375, 0.375, 0.2831], ["P", 0.125, 0.625, 0.2831], ["P", 0.375, 0.875, 0.2831], ["P", 0.625, 0.125, 0.2831], ["P", 0.875, 0.375, 0.2831], ["P", 0.625, 0.625, 0.2831], ["P", 0.875, 0.875, 0.2831], ["Ga", 0.0, 0.0, 0.2427], ["Ga", 0.25, 0.25, 0.2427], ["Ga", 0.0, 0.5, 0.2427], ["Ga", 0.25, 0.75, 0.2427], ["Ga", 0.5, 0.0, 0.2427], ["Ga", 0.75, 0.25, 0.2427], ["Ga", 0.5, 0.5, 0.2427], ["Ga", 0.75, 0.75, 0.2427], ["P", 0.125, 0.375, 0.2022], ["P", 0.375, 0.125, 0.2022], ["P", 0.125, 0.875, 0.2022], ["P", 0.375, 0.625, 0.2022], ["P", 0.625, 0.375, 0.2022], ["P", 0.875, 0.125, 0.2022], ["P", 0.625, 0.875, 0.2022], ["P", 0.875, 0.625, 0.2022], ["Ga", 0.0, 0.25, 0.1618], ["Ga", 0.25, 0.0, 0.1618], ["Ga", 0.0, 0.75, 0.1618], ["Ga", 0.25, 0.5, 0.1618], ["Ga", 0.5, 0.25, 0.1618], ["Ga", 0.75, 0.0, 0.1618], ["Ga", 0.5, 0.75, 0.1618], ["Ga", 0.75, 0.5, 0.1618], ["P", 0.125, 0.125, 0.1213], ["P", 0.375, 0.375, 0.1213], ["P", 0.125, 0.625, 0.1213], ["P", 0.375, 0.875, 0.1213], ["P", 0.625, 0.125, 0.1213], ["P", 0.875, 0.375, 0.1213], ["P", 0.625, 0.625, 0.1213], ["P", 0.875, 0.875, 0.1213], ["Ga", 0.0048, 0.9979, 0.0798], ["Ga", 0.2491, 0.2489, 0.0798], ["Ga", 0.0038, 0.4936, 0.0816], ["Ga", 0.2469, 0.7556, 0.0814], ["Ga", 0.5012, 0.9982, 0.0812], ["Ga", 0.7394, 0.2598, 0.0802], ["Ga", 0.5069, 0.4984, 0.0795], ["Ga", 0.758, 0.7429, 0.0805], ["P", 0.1168, 0.3667, 0.0391], ["P", 0.3832, 0.1273, 0.0398], ["P", 0.1368, 0.8851, 0.0349], ["P", 0.3777, 0.6315, 0.045], ["P", 0.6295, 0.3828, 0.0315], ["P", 0.8707, 0.133, 0.0429], ["P", 0.6127, 0.8537, 0.0408], ["P", 0.8983, 0.6267, 0.0393], ["Ga", 0.9657, 0.2647, 0.9956], ["Ga", 0.2866, 0.9974, 0.9942], ["Ga", 0.0644, 0.715, 0.9989], ["Ga", 0.2581, 0.501, 0.0072], ["Ga", 0.4686, 0.2683, 0.9944], ["Ga", 0.7452, 0.9912, 0.0156], ["Ga", 0.4626, 0.7553, 0.9934], ["Ga", 0.7833, 0.5096, 0.9941], ["Si", 0.722, 0.9161, 0.7944], ["Si", 0.1998, 0.3782, 0.7849], ["Si", 0.3083, 0.6072, 0.807], ["N", 0.0083, 0.777, 0.4995], ["Si", 0.8565, 0.0709, 0.9321], ["N", 0.5991, 0.4654, 0.5221], ["N", 0.7388, 0.0638, 0.8114], ["O", 0.597, 0.8889, 0.7693], ["N", 0.4511, 0.6301, 0.9524], ["Si", 0.5476, 0.5225, 0.8578], ["N", 0.3644, 0.96, 0.753], ["O", 0.6246, 0.4995, 0.8179], ["Si", 0.6678, 0.5388, 0.6316], ["O", 0.1247, 0.835, 0.6376], ["Si", 0.9495, 0.7209, 0.9078], ["N", 0.7326, 0.1588, 0.9226], ["N", 0.8695, 0.2073, 0.6383], ["N", 0.3976, 0.175, 0.6269], ["Si", 0.9925, 0.8883, 0.7767], ["Si", 0.3603, 0.6691, 0.7233], ["N", 0.1164, 0.3185, 0.9362], ["Si", 0.2658, 0.4639, 0.666], ["Si", 0.9813, 0.8359, 0.6241], ["O", 0.5169, 0.127, 0.7929], ["O", 0.8931, 0.0082, 0.8905], ["Si", 0.2331, 0.9424, 0.7215], ["O", 0.9466, 0.5574, 0.7048], ["N", 0.3986, 0.6157, 0.5505], ["Si", 0.4389, 0.335, 0.6224], ["Si", 0.8795, 0.2151, 0.696], ["N", 0.8855, 0.1528, 0.7436], ["N", 0.2609, 0.5042, 0.9084], ["Si", 0.2562, 0.0512, 0.8527], ["O", 0.8265, 0.089, 0.5703], ["N", 0.9543, 0.3477, 0.877], ["O", 0.2928, 0.1208, 0.8121], ["Si", 0.9539, 0.4472, 0.5319], ["Si", 0.8312, 0.178, 0.7907], ["Si", 0.7971, 0.0707, 0.6173], ["Si", 0.4097, 0.8963, 0.9156], ["N", 0.1158, 0.6756, 0.4279], ["Si", 0.2177, 0.7322, 0.6553], ["Si", 0.6404, 0.3798, 0.694], ["N", 0.5536, 0.3027, 0.6608], ["N", 0.8901, 0.3968, 0.9662], ["Si", 0.585, 0.5889, 0.93], ["N", 0.3945, 0.5162, 0.842], ["Si", 0.4136, 0.6082, 0.5993], ["N", 0.5881, 0.6551, 0.8821], ["N", 0.7316, 0.424, 0.6033], ["Si", 0.8165, 0.4959, 0.7125], ["N", 0.7187, 0.2725, 0.5324], ["N", 0.908, 0.8473, 0.426], ["Si", 0.1987, 0.7861, 0.8679], ["Si", 0.0002, 0.5758, 0.6591], ["O", 0.4831, 0.7567, 0.714], ["Si", 0.0391, 0.1428, 0.7602], ["O", 0.333, 0.7103, 0.6264], ["Si", 0.3886, 0.1079, 0.7714], ["N", 0.1735, 0.3515, 0.8357], ["Si", 0.6401, 0.3745, 0.5622], ["Si", 0.4663, 0.8346, 0.7556], ["N", 0.9699, 0.5768, 0.5562], ["O", 0.0204, 0.1686, 0.6876], ["O", 0.9342, 0.7036, 0.644], ["O", 0.2249, 0.097, 0.9538], ["Si", 0.3017, 0.6376, 0.9336], ["N", 0.3448, 0.3747, 0.978], ["N", 0.4089, 0.9054, 0.9668], ["N", 0.7558, 0.9534, 0.9585], ["N", 0.1123, 0.1101, 0.8764], ["N", 0.411, 0.8338, 0.4304], ["N", 0.7213, 0.2871, 0.8012], ["O", 0.4443, 0.198, 0.4923], ["Si", 0.9835, 0.4095, 0.9263], ["Si", 0.6259, 0.1726, 0.8207], ["N", 0.2487, 0.7837, 0.7037], ["Si", 0.8602, 0.2031, 0.5399], ["Si", 0.5056, 0.7275, 0.4497], ["N", 0.4621, 0.5871, 0.4636], ["O", 0.3513, 0.3843, 0.7823], ["Si", 0.0117, 0.111, 0.6405], ["N", 0.2392, 0.0721, 0.6908], ["Si", 0.3371, 0.2998, 0.4804], ["N", 0.6579, 0.3237, 0.4523], ["N", 0.5181, 0.1722, 0.9399], ["N", 0.1446, 0.2605, 0.7529], ["N", 0.9814, 0.1911, 0.8084], ["O", 0.9538, 0.4495, 0.6382], ["N", 0.3837, 0.2201, 0.7342], ["Si", 0.6271, 0.0358, 0.932], ["N", 0.5743, 0.9054, 0.9046], ["Si", 0.2925, 0.4202, 0.8659], ["N", 0.3861, 0.6997, 0.7748], ["N", 0.5975, 0.4352, 0.905], ["N", 0.9505, 0.1714, 0.4999], ["N", 0.3347, 0.292, 0.8946], ["N", 0.6534, 0.059, 0.6337], ["Si", 0.0524, 0.2527, 0.8485], ["N", 0.5586, 0.6166, 0.615], ["N", 0.3672, 0.0311, 0.8876], ["N", 0.3557, 0.4642, 0.6241], ["O", 0.0463, 0.7515, 0.7736], ["Si", 0.6265, 0.2739, 0.9086], ["N", 0.236, 0.3076, 0.6724], ["O", 0.845, 0.4506, 0.4961], ["N", 0.8019, 0.7738, 0.9006], ["O", 0.9329, 0.7573, 0.9576], ["O", 0.9832, 0.9387, 0.8226], ["Si", 0.6751, 0.423, 0.7799], ["N", 0.1356, 0.1275, 0.6143], ["Si", 0.5321, 0.2259, 0.4537], ["N", 0.3123, 0.7732, 0.9026], ["N", 0.0918, 0.9881, 0.7518], ["N", 0.7015, 0.644, 0.962], ["Si", 0.9846, 0.7169, 0.5427], ["O", 0.9698, 0.8201, 0.5766], ["N", 0.5612, 0.2095, 0.8659], ["Si", 0.7786, 0.7784, 0.9505], ["Si", 0.5444, 0.1528, 0.6425], ["Si", 0.25, 0.1568, 0.6442], ["Si", 0.2406, 0.2173, 0.7132], ["Si", 0.7097, 0.3839, 0.4955], ["Si", 0.4317, 0.1719, 0.8951], ["Si", 0.01, 0.7625, 0.4527], ["O", 0.8434, 0.8831, 0.7678], ["Si", 0.2688, 0.3691, 0.9355], ["Si", 0.8744, 0.3561, 0.6109], ["N", 0.1916, 0.6731, 0.8351], ["N", 0.5867, 0.1086, 0.4267], ["Si", 0.9585, 0.4948, 0.8592], ["O", 0.214, 0.9138, 0.8423], ["N", 0.3531, 0.5082, 0.7096], ["N", 0.573, 0.3944, 0.7412], ["N", 0.4069, 0.3242, 0.433], ["O", 0.6497, 0.7468, 0.4461], ["O", 0.6968, 0.8263, 0.8321], ["Si", 0.0686, 0.256, 0.4901], ["O", 0.7797, 0.508, 0.7592], ["N", 0.0561, 0.8203, 0.8885], ["O", 0.3474, 0.4166, 0.508], ["N", 0.2005, 0.2363, 0.464], ["O", 0.0716, 0.3969, 0.5048], ["Si", 0.1118, 0.1587, 0.932], ["N", 0.9776, 0.1282, 0.955], ["N", 0.1849, 0.5339, 0.7792], ["N", 0.7922, 0.3389, 0.7031], ["N", 0.1942, 0.6344, 0.9723], ["Si", 0.4522, 0.5291, 0.5145], ["Si", 0.6636, 0.7923, 0.8768], ["Si", 0.0138, 0.9623, 0.8679], ["N", 0.9324, 0.3246, 0.5656], ["Si", 0.4184, 0.3802, 0.7392], ["N", 0.9736, 0.5627, 0.9045], ["N", 0.9181, 0.978, 0.6364], ["N", 0.1555, 0.5827, 0.6603], ["Si", 0.0774, 0.6306, 0.8003], ["N", 0.6944, 0.5288, 0.6812], ["N", 0.9515, 0.565, 0.8181], ["O", 0.5151, 0.3236, 0.5817]]}, "definitions": "The barrier for holes is the channel's valence edge less the insulator's, and that for electrons is the insulator's conduction edge less the channel's. By our own rule, the glass's valence edge passes over one filled level for every 20 anions, which in oxides usually puts it 0.2 to 0.7 eV under the highest, and with nitrogen can put it further. Its conduction edge passes over up to as many empty levels that are spread over fewer than ten atoms.", "run_times": ["r²SCAN and HSE06 on the channel's crystal in our DFT code (8 atoms): 15 s on 16 vCPUs (AMD EPYC).", "melt, quench and vibrations of the glass with PET-MAD, 6 runs (129 atoms): 2,822 to 3,154 s each on 4 vCPUs (AMD EPYC).", "r²SCAN relaxation of the glass in our DFT code, 5 runs (129 atoms): 83 to 142 s each on 16 vCPUs (AMD EPYC, Intel Xeon).", "levels of the glass in our DFT code, once with HSE06 and twice with dielectric-dependent PBE0, 5 runs (129 atoms): 141 to 441 s each on 16 vCPUs (AMD EPYC, Intel Xeon).", "r²SCAN relaxation of the glass in our DFT code, with no result: 363 s on 16 vCPUs (Intel Xeon).", "melt and quench of the insulator on the channel with PET-MAD, 10 runs (248 atoms): 1,281 to 1,720 s each on 16 vCPUs (AMD EPYC).", "r²SCAN relaxation of the stack in our DFT code, 10 runs (248 atoms): 133 to 294 s each on 16 vCPUs (AMD EPYC, Intel Xeon)."]}